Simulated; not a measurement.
{"film": "amorphous In–Ga–Zn oxide (In:Ga:Zn = 2:1:3)", "defect": "one added F", "series": "Added F atoms in amorphous In–Ga–Zn oxide (In:Ga:Zn = 2:1:3), from site to site", "method": "Plane-wave PAW DFT in our DFT code, at the one k-point (¼, ¼, ¼) and at the film's own fixed lattice. r²SCAN found the structures, with the middle of a smooth cutoff at 330 eV in the searches and then at 540 eV. HSE06, DD-PBE0 and HISS are single points at those structures, at 510 eV. DD-PBE0 has 1/ε∞ = 0.26 of exact exchange, by the film's calculated ε∞, and HISS is a double range-separated hybrid. An even number of electrons was relaxed without spin, and then tested for a lower magnetic state in r²SCAN, but not in the hybrids. \"HSE06, relaxed\" is no single point, but has each structure converged again in HSE06. At each charge DFT relaxed starting structures about the site. Where a first round of those gave a form of the wanted sort, with an even number of electrons, a learned potential proposed more. The lowest form of that sort was taken, which needn't be the lowest in the cell. Where hops were searched, it then settled, step by step, into any lower minimum that it reaches with its charge kept, either over less than 0.2 eV or, if that minimum is no hop away, by a way no higher than its lowest hop. The film wasn't annealed about it. Only the ion F⁻ was searched, between the film's atoms or in the place of an O that it pushes out. The first starts lay within about 3.5 Å of the chosen O, and were followed wherever they relaxed to. A formation energy has the Fermi level at the same method's conduction edge, counts F from ½F₂ at rest, and has Kumagai and Oba's correction for a charge's images. The edges are from a 2×2×2 mesh through Γ. Electrons that spread over more than a quarter of the atoms are the band's, and give no value. Atoms' charges and spins, lengths and harmonic wavenumbers are r²SCAN's, the last with all but the defect's own atoms held. A free energy adds the ideal gases, those atoms' modes and an O₂'s spin states, less the chosen O's three modes for each O of the film that those atoms include or replace, and no other change in the film's vibrations or edges. To see whether the glass itself had relaxed, each of r²SCAN's forms was undone and relaxed, which can miss a gain. A form one hop away wasn't, and may include one. It's the end of a hop that was recorded, and others may end lower. In, Ga and Zn count as bonded to O, F or N within 2.65, 2.35 and 2.5 Å, and to Cl within 0.35 more. Two anions are bonded within 2.1 Å, or 2.3 with Cl. A metal's count of O leaves out an added O₂. Its bond to O is broken or made if it passes that length by 0.15 Å on both sides. Coordinates are in Å from the middle of the defect's anions, or from the O that has most of a lone hole, as are a form's distances to the chosen site and to other forms. The film's change leaves out any atom that is added or taken out, with its bonds.", "film's_making": "The film is modelled by 7 cubic, periodic and stoichiometric cells of 162 atoms, with no surface and no hydrogen of their own. A learned potential cooled each from a melt, at 10 K/ps from 1,900 to 700 K, at no pressure. 3 more of this film's cells were dropped for beginning to crystallise. r²SCAN relaxed the cells to zero pressure, though a cube keeps a shear stress of about 1 GPa, and aged them: it put a vacancy (neutral, and +2) or a proton at each O, or a hydride beside each metal atom, relaxed, undid that and relaxed again, and kept any form that was over 0.04 eV lower with no O–O or metal–metal bond. A wider search can still find lower ones. A sputtered or ALD film isn't made so, and its structure may differ.", "known_errors": "At 30 sites of ten such defects in three compositions, r²SCAN's search was repeated with up to twice the starts and other random shakes. Of their 55 forms, 51 kept their energy within 0.05 eV. The other four differed by 0.3 to 0.5 eV (20 to 35% of r²SCAN's mean gap), two each way, so a search can miss a lower form. In cells four times as large, relaxed again in r²SCAN at the lower cutoff and with no new search, 55 formation energies moved by 0.13 eV, and 39 levels by 0.12 (root mean squares; both about 9% of that gap). Those of charged added O, of two holes and of two trapped electrons moved by up to 0.5. At the same structures, 16 r²SCAN levels differed in VASP by 0.04 eV, and 47 formation energies by 0.08 (root mean squares; 3 and 6% of that gap).", "lab_check": "No energy or level of this defect in an amorphous film was compared with a measurement, so those and their trends with composition are unchecked. In crystals, the enthalpies of making ZnF₂ and GaF₃ from their metals' oxides and F₂, with O₂ given off, were compared with measured ones, at 298 K and with r²SCAN's harmonic modes. HSE06's were 2.5% off (0.05 eV for each F; a root mean square), within our bar of 0.2 eV, r²SCAN's and DD-PBE0's 3%, and HISS's 6%. HSE06's gap of amorphous InGaZnO₄ is 21% under measured ones, and DD-PBE0's and HISS's are 8 to 9% over.", "cell": {"atoms": "In24 Ga12 Zn36 O90", "side_Å": 12.56, "film's_density_g/cm³": 6.06}, "site": "cell 1, site 143, an O that was chosen at random, apart from its cell's others", "cell's_gap_eV": {"r²SCAN": 0.93, "HSE06": 2.02, "DD-PBE0": 2.81, "HISS": 2.91, "HSE06, relaxed": 2.08}, "calculated_static_permittivity_in_the_correction": 14.4, "charges": [{"charge": "−1", "starting_structures": "45", "it_is": "a fluoride ion", "its_anions": [{"atom": "F", "its_metals_(and_how_many_O_each_has)": "Zn at 1.95 Å (3 O), Zn at 1.96 Å (3 O), In at 2.60 Å (5 O)", "Bader_charge_e": -0.8}], "from_the_chosen_site_Å": 3.13, "film's_change": {"furthest_move": "O by 1.02 Å", "move_over_0.5_Å": "2 O", "bonds_broken": "1 In–O", "bonds_made": "2 Zn–O"}, "atoms_within_3.5_Å_xyz": "F 0.00 0.00 0.00; Zn -0.93 -1.69 -0.32; Zn -0.19 0.90 1.74; O 2.14 -0.08 1.31; In 2.31 -1.10 -0.45; O -1.31 2.22 0.64; O -1.81 -0.58 -1.88; O 0.70 -2.36 -1.14; O 1.69 -0.06 -2.34; In -2.14 1.74 -1.31; O 1.99 2.50 -0.18; O -2.45 -1.91 0.79; In 0.05 -1.21 -3.06; Zn 0.34 3.31 0.42; O -1.47 0.31 3.03; O 0.99 2.40 2.19; Ga 2.63 1.74 1.50; In 1.58 2.20 -2.21", "its_own_atoms'_wavenumbers_cm⁻¹": [453, 262, 227], "formation_energy_eV": {"r²SCAN": -2.82, "HSE06": -2.87, "DD-PBE0": -3.24, "HISS": -3.65, "HSE06, relaxed": -2.91}, "of_which_the_images'_correction_in_r²SCAN_eV": 0.08, "to_add_for_a_free_energy_eV": {"against": "1 bar of F₂", "100 °C": 0.34}}], "note_on_the_runs": "A run of rough relaxations has up to four, with the time of all and the steps of the longest.", "run_times": ["rough r²SCAN relaxations of a search, in our DFT code, 13 runs (162 to 163 atoms): 77 to 1,488 s each on 4 vCPUs (AMD EPYC, Intel Xeon).", "relaxations with a learned potential, and not DFT (163 atoms): 10 s on one shared H100.", "r²SCAN relaxation and single point, in our DFT code (163 atoms): 186 s on 8 vCPUs (AMD EPYC).", "single points in HSE06, DD-PBE0, HISS, with the search for lower states, in our DFT code (163 atoms): 44 s on one H100.", "HSE06 relaxation and single point, in our DFT code (163 atoms): 29 s on one H100.", "r²SCAN force constants by finite differences, in our DFT code, 2 runs (162 to 163 atoms): 155 to 336 s each on 8 vCPUs (AMD EPYC, Intel Xeon).", "the molecule F₂ in each method, with its modes, in our DFT code (2 atoms): 148 s on 8 vCPUs (AMD EPYC).", "rough r²SCAN relaxations of a search, in our DFT code (162 atoms): 9 s on one H200.", "r²SCAN relaxation and single point, in our DFT code (162 atoms): 15 s on one H200.", "single points in HSE06, DD-PBE0, HISS, with the search for lower states, in our DFT code (162 atoms): 49 s on one H200.", "HSE06 relaxation and single point, in our DFT code (162 atoms): 23 s on one H200.", "single points in r²SCAN, HSE06, DD-PBE0, HISS, with the search for lower states, in our DFT code (162 atoms): 124 s on one H200.", "single points in HSE06, with the search for lower states, in our DFT code (162 atoms): 36 s on one H200."]}